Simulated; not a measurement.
{"formula": "RbScPuCl6", "space_group": "P-31c", "property": "magnetic ground state among collinear orders", "method": {"name": "r²SCAN+rVV10", "program": "dft", "known_error": "On compounds of Ce, Yb and the actinides in our tests, it told rightly whether a magnet has a net moment or is an antiferromagnet in 29 of 41, and gave moments to 30 of 43 that have no magnetic order."}, "notes": ["The moments are spins alone, and a site's is that within a sphere whose radius is about 0.4 of its atom's shortest bond.", "The values with spin–orbit coupling rest on a further run, with no atom moved and the spins started along c. All the others leave it out. A small change in an actinide's spin doesn't show that the coupling matters little.", "A partly filled 5f shell has several states in r²SCAN, and a calculation can end in one that is up to 0.1 eV per atom above the lowest, with another gap and another ranking of the magnetic orders.", "The moments on plutonium are the spins alone, without the orbital moment, which opposes the spin and is usually as large or larger. The real moments on plutonium, and their order, may be quite different, or they may vanish. With five 5f electrons plutonium's real moment is about 1 μB at most, and with six it is zero, so a larger spin here doesn't mean a larger real moment.", "r²SCAN puts the filled 5f levels of plutonium too high and the empty ones too low, so the real gap may be much wider than r²SCAN's, as it was by 1.5 to 2 eV in our tests of three dioxides.", "The ground state's two gaps alone don't show whether spin–orbit coupling has inverted the bands.", "With spin–orbit coupling a gap in r²SCAN+rVV10 is usually too narrow, unless the bands are inverted, so it needn't be nearer the real one than the gap without."], "caution": "Some of these results are doubtful; see the notes after them.", "values": {"magnetic_order": "ferromagnetic", "kind_of_order_is_decided_in_this_method": false, "net_moment_μB_per_formula_unit": 6.0, "magnetisation_T": 0.24, "site_moments_μB": {"Sc": 0.21, "Pu": 5.25}, "with_spin_orbit": {"sizes_of_spin_moments_μB": {"Sc": 0.25, "Pu": 5.05}, "net_spin_moment_μB_per_formula_unit": 5.86}, "without_it_on_the_same_k_points": {"sizes_of_spin_moments_μB": {"Sc": 0.21, "Pu": 5.25}, "net_spin_moment_μB_per_formula_unit": 6.0}, "list_of_orders": [{"order": "parallel spins", "energy_meV_per_magnetic_atom": 0}, {"order": "spins opposed in none of the Pu–Pu pairs at 6.99 Å and half at 7.89 Å", "energy_meV_per_magnetic_atom": 0.1}, {"order": "spins opposed in none of the Pu–Pu pairs at 6.99 Å and all at 7.89 Å", "energy_meV_per_magnetic_atom": 0.2}, {"order": "spins opposed in 2/3 of the Pu–Pu pairs at 6.99 Å and half at 7.89 Å", "energy_meV_per_magnetic_atom": 7.5}]}, "structure": {"cell": {"a": 6.993, "c": 13.551}, "sites": [["Rb", "2b", 0, 0, 0], ["Sc", "2c", "1/3", "2/3", 0.25], ["Pu", "2d", "2/3", "1/3", 0.25], ["Cl", "12i", 0.0311, 0.3849, 0.1412]], "relaxed_in": "r²SCAN+rVV10", "starting_structure": "a calculated one from the Alexandria database"}, "ground_state": {"method": "r²SCAN+rVV10", "program": "dft", "energy_above_hull_meV_per_atom": 57}, "notes_on_the_results": {"notes": ["By their coarse meshes of k-points, the list's energies can be several meV off.", "The magnetic order is undecided, since the lowest states are too close to rank with confidence. One of them has opposed spins and no net moment, and the values are for another.", "This is the lowest state found from 11 collinear starts. The list's distances and energies, per Pu, are from rougher runs with fewer k-points, on the structure relaxed from parallel spins. The list leaves out further states, from +7.5 up."]}}